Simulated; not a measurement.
{"material": "amorphous SiO₂/largely crystalline HfO₂ with an oxide layer of 50% Ac and 50% P", "family": "dipole layers between amorphous silica and largely crystalline hafnia", "design": {"dopant": "P", "codopant": "Ac", "share": 50}, "added_cations_1e14_per_cm2": {"Ac": 3.63, "P": 3.63}, "method": "Learned potentials made this structure. NEP89 quenched the two films, and PET-MAD relaxed them, and then, with every mass set to 25 u, melted the middle of the stack at 5000 K, held it at 3200 K for 4.5 ps, cooled it to 1400 K in 9 ps and then to 100 K, and relaxed it. r²SCAN at 500 eV (PAW, Γ point, dipole correction) then relaxed it for up to 12 steps, towards 0.12 eV/Å. Atoms tagged 0 stayed where the potentials put them, and those tagged 2 moved as one body. The undoped stacks' and crystalline oxides' values were calculated beforehand in the DFT code, with the same PAW files. A threshold shift is the vacuum step of a blank, which is the same stack with a layer of HfO₂, less this stack's. In trials with P alone, no chain of bonds joined the silica to the hafnia in 3 of 16 cells. The shift of such a cell is that of two separate faces with the oxide between them, and not of a bonded gate stack.", "check_against_measurements": "This method missed its check: for six elements, differences between mean shifts were 0.32 V off, where 0.25 was allowed and predicting no change gives 0.44. That supports a large change's direction, and not its size. The other quantities are unchecked. No measured shift was compared for Ac. No measured shift was compared for P.", "limits": "There is no silicon channel, gate metal or fixed charge, and the layer was put at the interface by hand. The potentials have no explicit long-range electrostatics. PET-MAD's energies favour large dipoles more than r²SCAN's do, so it probably exaggerates differences between layers. The slab's free faces can set its gap. The melt's height is fixed by an assumed volume for each oxide, which the added thickness mostly repeats.", "note": "This is one small glass. Its step scatters from glass to glass by 0.6 to 1.2 V, depending on the layer, so only the mean of many is a prediction. A state's shares are as the DFT code divides it among the atoms, and another division would give other shares.", "zero_of_the_shifts": "The blank only adds HfO₂ to HfO₂, which should shift nothing, yet its vacuum step lies 0.26 ± 0.05 V from that of the stack with no layer, for an unknown cause. So the zero of these shifts is unsure by about that much, and those from the blank were mostly more negative than the measured ones.", "threshold_shift_of_all_cells_V": {"mean": -0.328, "standard_error": 0.091, "cells": 127, "mean_from_the_stack_with_no_layer": -0.067}, "r2SCAN": {"vacuum_step_hafnia_less_silica_eV": -0.15, "slab_gap_eV": 4.015, "highest_filled_state_shares": {"O": 0.95, "Si": 0.0, "Hf": 0.05, "P": 0.0, "Ac": 0.0}, "lowest_empty_state_shares": {"O": 0.66, "Si": 0.15, "Hf": 0.0, "P": 0.0, "Ac": 0.19}, "threshold_shift_V": -1.675, "largest_force_left_eV_per_angstrom": 2.706, "dopants": {"Ac": {"effective_coordination_number": 5.29, "oxygen_bond_angstrom": 2.532, "share_of_its_oxygens_on_Si": 0.26, "share_of_its_oxygens_on_Hf": 0.53}, "P": {"effective_coordination_number": 3.91, "oxygen_bond_angstrom": 1.537, "share_of_its_oxygens_on_Si": 0.2, "share_of_its_oxygens_on_Hf": 0.47}}, "Si_O_Si_bridges": 44, "oxygens_on_one_Si": 8, "O_O_bonds": 0}, "structure_from_the_learned_potentials": {"cell_angstrom": [10.5, 10.5, 30.0], "elements": "O Si O O O O O O Si Si O O O Si O O O Si O O Si O O O Si Si O Si Si Si Si O O O O O O Si Si O Si O Si O O O O O Si Si O O O Si O O O Si O O Si O Si O O Si Si O O O O O Hf O O O Hf O O O O O O O O O Hf O Hf O O O O O O O Hf O O O O O Hf O Hf O O O Hf O Hf Hf Hf O O O Hf O Hf Hf O O O Hf Hf O Hf O Hf O O Hf O O O Hf O Hf Hf Hf O Hf O O P O O P O O P O Ac O O O O O O O Ac O O O O Ac Ac P", "tags": "110000110001111101010001101100011000100010010101110001001001010101101000212111222211222212122122111221111212222212121111211221222122111112122111111111111111111111111111", "positions_angstrom": [[9.506, 3.47, 12.19], [0.764, 1.188, 9.409], [7.84, 9.416, 5.788], [8.157, 5.403, 7.578], [1.144, 0.239, 6.035], [3.814, 4.537, 5.776], [4.993, 9.363, 10.347], [6.442, 1.041, 9.975], [5.002, 1.686, 6.311], [2.759, 5.348, 6.738], [5.724, 2.92, 5.565], [4.731, 7.545, 12.885], [5.111, 3.252, 10.195], [5.391, 7.303, 14.309], [6.929, 4.488, 11.724], [6.969, 6.979, 14.254], [7.448, 3.324, 9.086], [8.569, 4.691, 11.642], [1.737, 1.59, 8.157], [1.76, 9.39, 12.771], [8.158, 5.497, 5.95], [0.932, 2.723, 5.837], [3.029, 6.828, 6.157], [9.039, 4.976, 10.085], [8.825, 9.126, 11.226], [9.995, 9.21, 8.841], [7.704, 9.448, 10.125], [0.506, 2.882, 11.919], [6.322, 9.556, 6.354], [4.019, 7.942, 6.772], [8.679, 4.283, 8.628], [5.101, 5.804, 10.216], [8.903, 5.885, 12.702], [1.177, 5.092, 6.637], [6.14, 9.698, 7.972], [0.122, 8.522, 5.792], [8.255, 7.765, 16.715], [4.744, 5.787, 8.634], [5.435, 4.437, 6.019], [9.903, 0.354, 8.89], [5.372, 4.48, 11.221], [5.652, 0.36, 5.694], [0.051, 3.935, 6.415], [4.263, 4.528, 12.396], [9.838, 3.474, 7.81], [2.402, 6.006, 13.778], [8.956, 8.503, 7.828], [1.44, 0.153, 10.529], [0.827, 0.008, 12.092], [6.116, 2.405, 9.222], [4.578, 7.365, 8.209], [5.369, 8.294, 5.941], [9.338, 4.465, 5.461], [8.336, 7.192, 13.459], [8.583, 6.984, 5.55], [2.973, 9.179, 6.682], [0.495, 2.512, 10.315], [1.333, 9.26, 6.639], [5.412, 1.902, 7.856], [1.689, 3.909, 12.333], [9.041, 8.372, 6.206], [4.856, 8.43, 15.332], [1.845, 1.586, 6.538], [8.045, 8.256, 12.303], [5.596, 4.886, 7.582], [2.851, 4.562, 13.292], [6.258, 9.975, 9.588], [3.397, 1.702, 6.128], [9.979, 8.438, 10.273], [3.217, 5.222, 8.321], [0.969, 8.95, 8.196], [6.674, 5.241, 5.321], [6.514, 7.774, 24.253], [6.86, 0.749, 18.888], [10.47, 6.035, 24.626], [9.487, 5.915, 20.974], [8.067, 9.577, 19.485], [9.307, 2.476, 20.977], [2.412, 9.531, 24.674], [5.217, 9.523, 24.623], [2.73, 4.276, 22.85], [0.011, 4.287, 22.663], [4.041, 9.596, 20.946], [6.537, 2.548, 20.727], [2.412, 6.026, 24.667], [7.986, 0.777, 22.862], [6.512, 0.774, 24.25], [7.658, 9.528, 24.679], [0.311, 4.334, 20.571], [0.017, 0.778, 22.666], [6.637, 9.608, 20.906], [10.462, 2.538, 24.617], [2.736, 0.776, 22.858], [2.739, 2.527, 16.937], [5.267, 7.768, 22.664], [7.989, 7.781, 22.869], [2.737, 9.454, 19.181], [3.103, 3.48, 14.581], [9.416, 7.86, 14.501], [5.26, 4.273, 22.657], [2.406, 2.53, 24.668], [4.786, 3.908, 16.426], [5.413, 0.818, 20.557], [9.353, 9.568, 21.05], [2.866, 2.597, 19.313], [0.019, 7.792, 22.674], [9.113, 7.785, 19.172], [7.983, 4.282, 22.856], [3.85, 6.025, 23.14], [7.653, 2.528, 24.668], [9.101, 6.031, 23.152], [1.263, 4.28, 24.246], [2.906, 6.034, 19.369], [5.266, 0.77, 22.662], [1.304, 9.501, 20.628], [5.215, 6.019, 24.618], [5.436, 7.934, 20.515], [1.576, 0.866, 18.855], [0.165, 7.656, 20.518], [7.671, 6.446, 18.431], [5.211, 2.526, 24.615], [1.485, 6.043, 20.847], [1.781, 4.336, 19.047], [1.268, 7.781, 24.256], [1.263, 0.78, 24.251], [4.201, 6.093, 20.99], [3.852, 9.527, 23.145], [7.658, 6.024, 24.677], [9.096, 2.531, 23.143], [9.824, 3.67, 18.802], [10.468, 9.539, 24.637], [3.847, 2.527, 23.139], [4.28, 4.257, 19.157], [8.9, 5.252, 17.121], [6.609, 8.354, 18.668], [8.038, 2.477, 19.341], [7.268, 4.35, 19.108], [6.508, 4.275, 24.245], [0.269, 0.78, 20.564], [9.105, 9.531, 23.157], [2.737, 7.779, 22.861], [5.72, 4.468, 20.506], [1.38, 2.517, 20.759], [6.66, 6.339, 20.289], [4.759, 5.482, 16.523], [0.837, 1.51, 12.759], [3.41, 5.978, 17.06], [9.433, 3.838, 17.264], [9.44, 0.65, 18.943], [8.7, 10.06, 15.805], [3.75, 2.817, 15.842], [8.394, 2.669, 17.192], [3.322, 8.168, 11.239], [2.922, 9.572, 17.071], [0.169, 8.757, 16.396], [5.952, 5.977, 17.268], [4.003, 2.366, 20.986], [4.06, 7.846, 19.045], [9.702, 10.242, 12.011], [4.828, 5.887, 15.023], [5.329, 10.18, 16.937], [0.084, 3.432, 16.373], [4.598, 1.62, 15.518], [4.17, 0.733, 18.908], [1.566, 7.646, 18.894], [0.267, 0.981, 16.816], [2.303, 7.801, 15.589], [9.197, 8.617, 15.914]]}, "structure_after_r2SCAN": {"cell_angstrom": [10.5, 10.5, 30.0], "elements": "O Si O O O O O O Si Si O O O Si O O O Si O O Si O O O Si Si O Si Si Si Si O O O O O O Si Si O Si O Si O O O O O Si Si O O O Si O O O Si O O Si O Si O O Si Si O O O O O Hf O O O Hf O O O O O O O O O Hf O Hf O O O O O O O Hf O O O O O Hf O Hf O O O Hf O Hf Hf Hf O O O Hf O Hf Hf O O O Hf Hf O Hf O Hf O O Hf O O O Hf O Hf Hf Hf O Hf O O P O O P O O P O Ac O O O O O O O Ac O O O O Ac Ac P", "tags": "110000110001111101010001101100011000100010010101110001001001010101101000212111222211222212122122111221111212222212121111211221222122111112122111111111111111111111111111", "positions_angstrom": [[9.456, 3.504, 12.158], [0.748, 1.192, 9.401], [7.84, 9.416, 5.788], [8.157, 5.403, 7.578], [1.144, 0.239, 6.035], [3.814, 4.537, 5.776], [4.874, 9.515, 10.285], [6.611, 1.026, 9.922], [5.002, 1.686, 6.311], [2.759, 5.348, 6.738], [5.724, 2.92, 5.565], [5.156, 7.316, 12.334], [5.123, 3.179, 10.165], [5.361, 7.242, 13.902], [6.924, 4.444, 11.712], [6.942, 7.136, 14.285], [7.448, 3.324, 9.086], [8.535, 4.725, 11.626], [1.737, 1.59, 8.157], [1.582, 9.484, 12.842], [8.158, 5.497, 5.95], [0.932, 2.723, 5.837], [3.029, 6.828, 6.157], [9.026, 5.008, 10.07], [8.784, 9.17, 11.182], [9.995, 9.21, 8.841], [7.629, 9.322, 10.085], [0.426, 2.938, 11.811], [6.322, 9.556, 6.354], [4.019, 7.942, 6.772], [8.679, 4.283, 8.628], [5.209, 5.748, 10.149], [8.834, 5.922, 12.694], [1.177, 5.092, 6.637], [6.14, 9.698, 7.972], [0.122, 8.522, 5.792], [7.984, 9.121, 16.311], [4.744, 5.787, 8.634], [5.435, 4.437, 6.019], [9.903, 0.354, 8.89], [5.402, 4.441, 11.142], [5.652, 0.36, 5.694], [0.051, 3.935, 6.415], [4.217, 4.428, 12.209], [9.838, 3.474, 7.81], [2.447, 6.26, 13.069], [8.956, 8.503, 7.828], [1.443, 0.22, 10.546], [0.738, 0.095, 12.074], [6.147, 2.371, 9.213], [4.578, 7.365, 8.209], [5.369, 8.294, 5.941], [9.338, 4.465, 5.461], [8.295, 7.248, 13.447], [8.583, 6.984, 5.55], [2.973, 9.179, 6.682], [0.365, 2.514, 10.243], [1.333, 9.26, 6.639], [5.412, 1.902, 7.856], [1.59, 4.008, 12.009], [9.041, 8.372, 6.206], [4.558, 8.393, 14.668], [1.845, 1.586, 6.538], [8.076, 8.341, 12.316], [5.596, 4.886, 7.582], [2.769, 4.712, 12.889], [6.221, 9.973, 9.584], [3.397, 1.702, 6.128], [9.96, 8.452, 10.271], [3.217, 5.222, 8.321], [0.969, 8.95, 8.196], [6.674, 5.241, 5.321], [6.352, 7.735, 23.531], [6.721, 0.716, 18.109], [10.308, 5.996, 23.904], [9.272, 5.875, 20.212], [7.959, 9.513, 18.599], [9.176, 2.471, 20.231], [2.25, 9.493, 23.952], [5.055, 9.484, 23.901], [2.569, 4.237, 22.128], [-0.151, 4.248, 21.941], [3.912, 9.556, 20.261], [6.467, 2.431, 20.04], [2.251, 5.987, 23.946], [7.825, 0.738, 22.14], [6.351, 0.736, 23.528], [7.497, 9.489, 23.958], [0.146, 4.293, 19.864], [-0.144, 0.739, 21.944], [6.504, 9.56, 20.089], [10.301, 2.5, 23.895], [2.574, 0.738, 22.136], [2.642, 2.538, 16.406], [5.106, 7.729, 21.943], [7.827, 7.742, 22.147], [2.631, 9.479, 18.526], [2.822, 3.744, 14.249], [9.395, 7.918, 14.478], [5.098, 4.234, 21.935], [2.245, 2.492, 23.946], [4.74, 3.825, 15.88], [5.334, 0.744, 19.847], [9.184, 9.547, 20.246], [2.718, 2.565, 18.682], [-0.143, 7.754, 21.952], [9.013, 7.708, 18.381], [7.821, 4.244, 22.135], [3.689, 5.986, 22.418], [7.492, 2.489, 23.946], [8.939, 5.992, 22.431], [1.101, 4.241, 23.524], [2.742, 5.987, 18.704], [5.104, 0.731, 21.94], [1.145, 9.437, 19.902], [5.054, 5.98, 23.896], [5.292, 7.87, 19.828], [1.476, 0.872, 18.234], [0.014, 7.64, 19.753], [7.516, 6.289, 18.088], [5.05, 2.487, 23.894], [1.287, 6.044, 20.126], [1.62, 4.281, 18.384], [1.107, 7.742, 23.534], [1.102, 0.741, 23.529], [3.999, 6.02, 20.303], [3.69, 9.488, 22.423], [7.497, 5.985, 23.956], [8.934, 2.493, 22.421], [9.64, 3.783, 18.072], [10.307, 9.5, 23.915], [3.685, 2.488, 22.417], [4.113, 4.218, 18.454], [8.619, 5.446, 16.486], [6.491, 8.115, 18.072], [7.918, 2.418, 18.588], [7.06, 4.244, 18.481], [6.347, 4.236, 23.523], [0.102, 0.746, 19.829], [8.943, 9.492, 22.435], [2.575, 7.74, 22.14], [5.499, 4.298, 19.857], [1.24, 2.492, 20.123], [6.451, 6.184, 19.841], [4.679, 5.409, 16.01], [0.78, 1.615, 12.722], [3.283, 5.877, 16.43], [9.24, 4.062, 16.552], [9.31, 0.731, 18.193], [9.11, 10.541, 14.657], [3.604, 2.879, 15.28], [8.296, 2.827, 16.411], [3.291, 8.215, 11.329], [2.849, 9.595, 16.481], [0.08, 9.275, 16.082], [5.814, 5.908, 16.818], [3.956, 2.413, 20.296], [3.887, 7.8, 18.394], [9.628, 10.391, 11.825], [4.822, 5.794, 14.514], [5.183, 10.236, 16.177], [-0.079, 3.861, 15.643], [4.302, 1.675, 14.719], [4.052, 0.705, 18.256], [1.41, 7.576, 18.069], [0.278, 1.393, 16.084], [1.94, 7.826, 15.303], [9.232, 9.246, 15.37]]}, "run_times": ["melt and quench of 2 cells with the learned potential PET-MAD, 64 runs (168 atoms): 2,144 to 7,727 s each on 4 vCPUs (AMD EPYC, Intel Xeon).", "r²SCAN relaxation, 127 runs (168 atoms): 392 to 2,006 s each on 16 vCPUs (AMD EPYC, Intel Xeon).", "HSE06 single point, 4 runs (168 atoms): 931 to 1,715 s each on 16 vCPUs (AMD EPYC, Intel Xeon)."]}